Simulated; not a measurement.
{"formula": "Ni2NbAl", "space_group": "Fm-3m", "property": "orbital make-up of the electronic states", "method": {"name": "r²SCAN, with Löwdin's projections of the states", "program": "our DFT code", "known_error": "In our tests on 61 crystals, our DFT code and VASP agreed within 0.05 eV on a centre and 1 point on a share nine times in ten, but another choice of orbitals often changes a share by 10 to 60% of itself, and typically moves a centre by 0.1 eV, or by 0.3 for an early metal's d and 0.7 for a metal's p."}, "notes": ["Our DFT code projects the states on free atoms' orbitals, made orthogonal by Löwdin's method, and our own script averages over energy, so counts and shares are approximate.", "A shell's centre is the mean energy of the middle 80% of its filled states, over all its element's atoms, and its marks are the means around their 10% and 90% points. Its count includes its share of the bonds, so a formally empty shell has one too.", "Energies are from the Fermi level, and states are counted down to −12 eV, or −17 for Nb 4d and Al 3p. A shell may have gaps between its marks, so its centre is a mean and needn't be a level. Weight in a distant band can pull a mark far out, and the centre too.", "Densities of states are of both spins, and are converged to about 5%, except beside narrow peaks and in dips. Those at the Fermi level are averaged over about 0.1 eV, so beside a steep edge they take in its tail.", "The rest of the states lies in shells that aren't named, such as most elements' outer s, or in no orbital, as between the atoms. Most metals' empty p shells aren't projected on, so their neighbours' counts and shares take in part of that weight.", "The remaining notes are on the crystal's structure and ground state.", "A real form can lie above another if it is made at high pressure or temperature. DFT can also misrank two forms, as r²SCAN puts rutile above anatase, and hcp Co above bcc."], "structure": {"cell": {"a": 5.948}, "sites": [["Ni", "8c", 0.25, 0.25, 0.25], ["Nb", "4a", 0, 0, 0], ["Al", "4b", 0.5, 0.5, 0.5]], "relaxed_in": "r²SCAN", "starting_structure": "a calculated one from the Materials Project"}, "values": {"filled_shells": {"Ni 3d": {"electrons_per_atom": 8.8, "centre_eV": -2.3, "lower_mark_eV": -3.7, "upper_mark_eV": -0.7}, "Nb 4d": {"electrons_per_atom": 4.4, "centre_eV": -3.16, "lower_mark_eV": -5.6, "upper_mark_eV": -0.5}, "Al 3p": {"electrons_per_atom": 2.5, "centre_eV": -3.66, "lower_mark_eV": -6.1, "upper_mark_eV": -0.9}}, "states_at_the_fermi_level_per_eV_per_atom": 0.54, "mean_states_per_eV_per_atom_in_ranges_from_the_fermi_level": {"−1.5 to 0 eV": 0.72, "−0.3 to 0 eV": 0.91, "0 to 0.3 eV": 0.39, "0 to 1.5 eV": 0.68}, "shares_at_the_fermi_level_percent": {"Ni 3d": 52, "Nb 4d": 34, "Al 3p": 10, "the rest": 5}, "states_at_the_fermi_level_per_eV_per_atom_of_its_element": {"Ni 3d": 0.56, "Nb 4d": 0.74, "Al 3p": 0.21}}, "ground_state": {"method": "r²SCAN", "program": "our DFT code", "energy_above_hull_meV_per_atom": 19, "magnetic_order": "none"}, "notes_on_the_results": {"notes": ["Within 1.5 eV of the Fermi level the density of states, per eV and atom and averaged over about 0.1 eV, is highest (1.39) at +1.20 eV. It stays above half of that from +0.93 to +1.43 eV. Within 1.5 eV of the Fermi level it is lowest (0.094) at −1.20 eV.", "The remaining notes are on the crystal's structure and ground state.", "The crystal lies 19 meV per atom above another structure of this formula, one from Alexandria in space group P6_3/mmc."]}, "run_times": {"this_property": ["Our DFT code, r²SCAN single point with density of states (4 atoms, 10×10×10 k-mesh, 19×19×19 k-mesh for the density of states): 7 s on 4 vCPUs (AMD EPYC)."]}}